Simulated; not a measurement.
{"formula": "Zr6CrSi2", "space_group": "P-62m", "property": "plasma frequency and Fermi velocity", "method": {"name": "r²SCAN", "program": "The DFT code and BoltzTraP2 26.3.1", "known_error": "In our tests on 28 metals, its plasma frequencies missed the measured ones by 13% in the median and were mostly too high, most of all in the magnets Fe and FeSn, at 1.7 and 2.6 times the measured."}, "notes": ["BoltzTraP2 interpolated the bands from 258 irreducible k-points. The sums over the Fermi surface are at 300 K, without spin–orbit coupling. The plasma frequency is Drude's, unscreened. All electrons are taken to have one mean free path λ, which isn't calculated. Correlations that make electrons heavier are left out.", "These are the figures of the magnetic order that is given, and can change much with that order.", "The remaining notes are on the crystal's structure and ground state.", "r²SCAN puts the magnetic metals Cr, Fe and Co too low in energy beside many of their compounds, so one that has been made can seem unstable, most of all where that element is among its competing phases.", "r²SCAN can give a metal moments that are too large, or that the real one lacks, and can choose the wrong order."], "caution": "The crystal's structure or ground state is in some doubt; see the notes after the results.", "values": {"plasma_frequency_eV": 1.98, "rms_fermi_velocity_1e5_m_per_s": 1.95, "resistivity_times_mean_free_path_1e-16_ohm_m2": 26.3, "lowest_plasma_frequency_eV": 1.81, "highest_plasma_frequency_eV": 2.28, "resistivity_times_mean_free_path_along_best_axis_1e-16_ohm_m2": 20.2, "resistivity_times_mean_free_path_along_worst_axis_1e-16_ohm_m2": 31.0}, "structure": {"cell": {"a": 7.476, "c": 3.706}, "sites": [["Zr", "3f", 0.41, 0, 0], ["Zr", "3g", 0.7437, 0, 0.5], ["Cr", "1a", 0, 0, 0], ["Si", "2d", "1/3", "2/3", 0.5]], "relaxed_in": "r²SCAN", "starting_structure": "a guess, made by putting other elements into a known structure and scaling its cell"}, "ground_state": {"method": "r²SCAN", "program": "dft", "energy_above_hull_meV_per_atom": 136, "magnetic_order": "antiferromagnetic"}, "notes_on_the_results": {"notes": ["The plasma frequency is 1.81 eV in the ab plane and 2.28 along c, with a root mean square of 1.98. On their own k-mesh, these sums have 0.79 states per eV and atom at the Fermi level.", "The resistivity times λ is 31.0 × 10⁻¹⁶ Ω m² in the ab plane and 20.2 along c, with a harmonic mean of 26.3.", "The remaining notes are on the crystal's structure and ground state.", "Against the structure on which the magnetic orders were first compared, the lowest one's relaxation strains the crystal by up to 1.0%."]}, "run_times": {"this_property": ["r²SCAN single point with band energies, 5 runs (18 atoms, 384 k-points, spin-polarised): from 2.6 min (bands at 110 k-points) to 5.4 min (bands at 320 k-points) on 16 vCPUs (AMD EPYC), summing to 20 min.", "BoltzTraP2, band interpolation and Boltzmann transport, 3 runs (18 atoms, 20 bands): from 5 s (40 irreducible k-points) to 7 s (258 irreducible k-points) on 4 vCPUs (AMD EPYC), summing to 17 s.", "Together these used 5.3 vCPU-hours."]}}